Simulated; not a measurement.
{"formula": "MgAg2In", "space_group": "Fm-3m", "property": "phonon spectrum", "method": {"name": "harmonic phonons by finite displacements in r²SCAN", "program": "The DFT code for the forces and phonopy 4.13 for the interpolation, with our own scripts for the force constants and sums", "known_error": "In our tests on crystals that r²SCAN makes metals without moments, the entropy at 298 K was typically 2% from the measured one and at worst 13% too low (13 crystals), the highest optical frequency at Γ, without any longitudinal shift, typically 4% and at worst 14% (14), and the zone's boundary wasn't tested."}, "notes": ["The force constants are from frozen waves at 6 distinct wavevectors, on a superlattice that is at least 13 Å across. The softest waves were calculated again with more k-points.", "The electrons are smeared by 0.15 eV, which weakens any anomaly that comes from the Fermi surface.", "The sums over the modes are given whether or not the crystal survives to each temperature, and leave out anharmonicity, thermal expansion and the electrons' part.", "The k-points can move a metal's low modes far: in our tests a denser mesh raised one by half in one metal, and made a large imaginary one real in another.", "An instability that the Fermi surface causes between the calculated wavevectors could be missed, as could a weak one to a uniform strain.", "The Debye temperature is that of a Debye spectrum with the same mean frequency, and can lie far from the usual one, which rests on the sound waves.", "The dispersion's lines are in the reciprocal axes of the conventional cell, and run from Γ up to the wave that doubles the primitive cell. A point with * is interpolated, which is least sure for the lowest branches, and can make a real mode imaginary."], "structure": {"cell": {"a": 6.69}, "sites": [["Mg", "4a", 0, 0, 0], ["Ag", "8c", 0.25, 0.25, 0.25], ["In", "4b", 0.5, 0.5, 0.5]], "relaxed_in": "r²SCAN", "starting_structure": "a calculated one from the Materials Project"}, "values": {"has_imaginary_modes": false, "highest_frequency_cm-1": 218, "optical_frequencies_at_gamma_cm-1": [85, 85, 85, 128, 128, 128, 203, 203, 203], "frequencies_at_zone_boundary_cm-1": {"X": [13, 13, 84, 84, 91, 95, 115, 123, 123, 212, 213, 213], "L": [42, 42, 61, 61, 76, 87, 135, 136, 136, 206, 206, 218]}, "dispersion_cm-1": {"(ζ, 0, 0)": {"ζ = 0": [0, 0, 0, 85, 85, 85, 128, 128, 128, 203, 203, 203], "ζ = 1/4*": [29, 29, 41, 75, 75, 85, 127, 130, 130, 203, 204, 204], "ζ = 1/2": [46, 46, 61, 61, 73, 87, 123, 130, 130, 205, 208, 208], "ζ = 3/4*": [27, 27, 76, 76, 89, 90, 117, 126, 126, 209, 211, 211], "ζ = 1": [13, 13, 84, 84, 91, 95, 115, 123, 123, 212, 213, 213]}, "(ζ, ζ, 0)": {"ζ = 0": [0, 0, 0, 85, 85, 85, 128, 128, 128, 203, 203, 203], "ζ = 1/4*": [13, 40, 62, 71, 72, 83, 128, 129, 130, 202, 206, 207], "ζ = 1/2": [19, 50, 60, 77, 84, 92, 125, 129, 131, 205, 210, 212], "ζ = 3/4*": [17, 55, 75, 76, 85, 89, 118, 126, 134, 210, 212, 213], "ζ = 1": [13, 13, 84, 84, 91, 95, 115, 123, 123, 212, 213, 213]}, "(ζ, ζ, ζ)": {"ζ = 0": [0, 0, 0, 85, 85, 85, 128, 128, 128, 203, 203, 203], "ζ = 1/8*": [16, 16, 45, 77, 81, 81, 128, 129, 129, 203, 203, 205], "ζ = 1/4*": [30, 30, 65, 73, 73, 83, 126, 131, 131, 204, 204, 210], "ζ = 3/8*": [39, 39, 65, 65, 68, 93, 130, 134, 134, 205, 205, 215], "ζ = 1/2": [42, 42, 61, 61, 76, 87, 135, 136, 136, 206, 206, 218]}}, "density_of_states": {"bin_width_cm-1": 20, "percent_of_modes": [1, 8, 10, 14, 16, 2, 23, 0, 0, 0, 25]}, "mean_frequency_cm-1": 116, "mean_frequency_by_element_cm-1": {"Mg": 197, "Ag": 81, "In": 106}, "debye_temperature_of_the_mean_frequency_K": 223, "widest_gap_cm-1": 62, "branch_groups": [{"branches": 6, "range_cm-1": [0, 95], "kinetic_energy_percent": {"Ag": 83, "In": 15}}, {"branches": 3, "range_cm-1": [115, 140], "kinetic_energy_percent": {"In": 69, "Ag": 27}}, {"branches": 3, "range_cm-1": [202, 218], "kinetic_energy_percent": {"Mg": 90}}], "zero_point_energy_meV_per_atom": 21.6, "vibrational_free_energy_meV_per_atom": {"50 K": 20, "100 K": 13, "200 K": -16, "298 K": -56, "600 K": -223, "1000 K": -505}, "vibrational_entropy_J_per_K_mol_atoms": {"50 K": 8.4, "100 K": 19.5, "200 K": 34.5, "298 K": 43.9, "600 K": 61.1, "1000 K": 73.7}, "isochoric_heat_capacity_J_per_K_mol_atoms": {"50 K": 12.1, "100 K": 19.4, "200 K": 23.2, "298 K": 24.1, "600 K": 24.7, "1000 K": 24.9}, "isochoric_specific_heat_at_298_K_J_per_g_K": 0.272, "mean_on_site_force_constant_N_per_m": {"Mg": 58, "Ag": 51, "In": 88}, "rms_displacement_along_one_axis_at_298_K_Å": {"Mg": 0.133, "Ag": 0.151, "In": 0.129}, "rms_displacement_along_one_axis_at_0_K_Å": {"Mg": 0.064, "Ag": 0.05, "In": 0.043}}, "ground_state": {"method": "r²SCAN", "program": "dft", "energy_above_hull_meV_per_atom": 0, "magnetic_order": "none"}, "notes_on_the_results": {"notes": ["The zone's boundary is listed only where a wave doubles the cell. The softest mode there has 71% of its kinetic energy on Ag and 26% on In, and moves the atoms mostly across the wavevector. Ag moves furthest."]}, "run_times": {"this_property": ["r²SCAN single point, 2 runs (4 atoms): 7 s (12×12×12 k-mesh) and 11 s (16×16×16 k-mesh) on 4 vCPUs (AMD EPYC).", "r²SCAN single point, 13 runs: from 16 s (4 atoms, 12×12×12 k-mesh) to 99 s (16 atoms, 432 k-points) on 16 vCPUs (AMD EPYC), summing to 13 min.", "phonopy, phonon spectrum and thermal properties from given force constants (4 atoms): 2 s on 4 vCPUs (AMD EPYC).", "phonopy, phonon density of states from given force constants (4 atoms): 2 s on 4 vCPUs (AMD EPYC).", "phonopy, phonon dispersion from given force constants (4 atoms): 2 s on 4 vCPUs (AMD EPYC).", "Together these used 3.4 vCPU-hours."]}}